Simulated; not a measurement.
{"formula": "TlBiS2", "space_group": "R-3m", "property": "formation and cohesive energy", "units": {"formation energy": "eV per atom", "cohesive energy": "eV per atom"}, "notes": ["The measured volume is a single paper's, mostly at room temperature, and other papers' can differ from it by 1 or 2%.", "These energies are for 0 K, without zero-point motion, and without spin–orbit coupling unless their method names it.", "The starting structure is a measured one from the Crystallography Open Database, with 4 atoms in the primitive cell.", "A method without structure_from relaxed the crystal itself. Its time sums all of its runs on this crystal, with any search of magnetic orders. A method with structure_from starts from that ground state, whose runs its time leaves out, and so does one with relaxed_again_from, which then relaxes the crystal by its own method. Runs on elements and free atoms, which many crystals share, are mostly left out too. Machines differ, so like runs' times can differ severalfold. K-points are counted before symmetry."], "calculated": {"the local density approximation": [{"method": "LDA", "program": "our DFT code", "notes": ["Its PAW files were made for PBE, and in tests two programs' LDA formation energies typically differed by 0.01 eV per atom, and by 0.02 in oxides."], "values": {"formation energy": -0.426}, "volume_above_measured_percent": -5.0, "vCPU_hours": 0.074, "longest_run": "Our DFT code, LDA relaxation (4 atoms, 2,048 k-points, 5 steps): 8 s on 16 vCPUs (AMD EPYC)"}], "GGAs": [{"method": "BLYP", "program": "our DFT code", "values": {"formation energy": -0.44}, "volume_above_measured_percent": 12.7, "vCPU_hours": 0.022, "longest_run": "Our DFT code, BLYP relaxation (4 atoms, 392 k-points, 4 steps): 5 s on 4 vCPUs (AMD EPYC)"}, {"method": "PBE", "program": "VASP 6.6.1", "values": {"formation energy": -0.42}, "volume_above_measured_percent": 4.9}, {"method": "PBE", "program": "our DFT code", "values": {"formation energy": -0.427}, "volume_above_measured_percent": 4.9, "vCPU_hours": 0.021, "longest_run": "Our DFT code, PBE relaxation (4 atoms, 392 k-points, 5 steps): 5 s on 4 vCPUs (AMD EPYC)"}, {"method": "PBEsol", "program": "our DFT code", "values": {"formation energy": -0.426}, "volume_above_measured_percent": -1.6, "vCPU_hours": 0.031, "longest_run": "Our DFT code, PBEsol relaxation (4 atoms, 392 k-points, 5 steps): 5 s on 4 vCPUs (AMD EPYC)"}, {"method": "PBEsol", "program": "VASP 6.6.1", "values": {"formation energy": -0.417}, "volume_above_measured_percent": -1.4}, {"method": "revPBE", "program": "our DFT code", "values": {"formation energy": -0.391}, "volume_above_measured_percent": 8.5, "vCPU_hours": 0.022, "longest_run": "Our DFT code, revPBE relaxation (4 atoms, 392 k-points, 5 steps): 5 s on 4 vCPUs (AMD EPYC)"}, {"method": "RPBE", "program": "our DFT code", "values": {"formation energy": -0.392}, "volume_above_measured_percent": 10.0, "vCPU_hours": 0.022, "longest_run": "Our DFT code, RPBE relaxation (4 atoms, 392 k-points, 4 steps): 5 s on 4 vCPUs (AMD EPYC)"}], "GGAs with dispersion forces": [{"method": "BEEF-vdW", "program": "VASP 6.6.1", "values": {"formation energy": -0.464}, "volume_above_measured_percent": 7.8}, {"method": "optB86b-vdW", "program": "VASP 6.6.1", "values": {"formation energy": -0.473}, "volume_above_measured_percent": 1.3}, {"method": "optB88-vdW", "program": "VASP 6.6.1", "values": {"formation energy": -0.498}, "volume_above_measured_percent": 3.4}, {"method": "PBE+D3", "program": "our DFT code", "values": {"formation energy": -0.474}, "volume_above_measured_percent": 0.3, "vCPU_hours": 0.028, "longest_run": "Our DFT code, PBE+D3 relaxation (4 atoms, 392 k-points, 5 steps): 5 s on 4 vCPUs (AMD EPYC)"}, {"method": "rev-vdW-DF2", "program": "VASP 6.6.1", "values": {"formation energy": -0.472}, "volume_above_measured_percent": 1.9}, {"method": "revPBE+D3", "program": "our DFT code", "values": {"formation energy": -0.5}, "volume_above_measured_percent": -0.4, "vCPU_hours": 0.022, "longest_run": "Our DFT code, revPBE+D3 relaxation (4 atoms, 392 k-points, 5 steps): 5 s on 4 vCPUs (AMD EPYC)"}, {"method": "rVV10", "program": "VASP 6.6.1", "values": {"formation energy": -0.484}, "volume_above_measured_percent": 5.0}, {"method": "vdW-DF-cx", "program": "VASP 6.6.1", "values": {"formation energy": -0.456}, "volume_above_measured_percent": -0.4}, {"method": "vdW-DF2", "program": "VASP 6.6.1", "values": {"formation energy": -0.532}, "volume_above_measured_percent": 14.0}, {"method": "vdW-DF3-opt2", "program": "VASP 6.6.1", "values": {"formation energy": -0.472}, "volume_above_measured_percent": 1.2}], "meta-GGAs": [{"method": "LAK", "program": "VASP 6.6.1", "values": {"formation energy": -0.512}, "volume_above_measured_percent": 9.7}, {"method": "MS2", "program": "VASP 6.6.1", "values": {"formation energy": -0.408}, "volume_above_measured_percent": 1.1}, {"method": "OFR2", "program": "VASP 6.6.1", "notes": ["In our tests this functional took one or more elements, which it isn't run on, to energies that seem too low by over 0.1 eV per atom. A compound could do the same."], "values": {"formation energy": -0.464}, "volume_above_measured_percent": -0.3}, {"method": "revTPSS", "program": "VASP 6.6.1", "notes": ["In our tests this functional took one or more elements, which it isn't run on, to energies that seem too low by over 0.1 eV per atom. A compound could do the same."], "values": {"formation energy": -0.424}, "volume_above_measured_percent": 1.9}, {"method": "r²SCAN", "program": "our DFT code", "values": {"formation energy": -0.492, "cohesive energy": 3.06}, "volume_above_measured_percent": 2.7, "vCPU_hours": 0.037, "longest_run": "Our DFT code, r²SCAN relaxation (4 atoms, 392 k-points, 5 steps): 8 s on 4 vCPUs (Intel Xeon)"}, {"method": "r²SCAN", "program": "VASP 6.6.1", "values": {"formation energy": -0.494, "cohesive energy": 3.05}, "volume_above_measured_percent": 2.7}, {"method": "r²SCAN", "program": "ABINIT 10.8.3", "values": {"formation energy": -0.502}, "volume_above_measured_percent": 2.9}, {"method": "r²SCAN+D3", "program": "our DFT code", "values": {"formation energy": -0.506}, "volume_above_measured_percent": 0.7, "vCPU_hours": 0.026, "longest_run": "Our DFT code, r²SCAN+D3 relaxation (4 atoms, 392 k-points, 5 steps): 6 s on 4 vCPUs (AMD EPYC)"}, {"method": "r²SCAN+D4", "program": "our DFT code", "values": {"formation energy": -0.514}, "volume_above_measured_percent": 2.1, "vCPU_hours": 0.023, "longest_run": "Our DFT code, r²SCAN+D4 relaxation (4 atoms, 196 k-points, 5 steps): 5 s on 4 vCPUs (AMD EPYC)"}, {"method": "r²SCAN+rVV10", "program": "our DFT code", "values": {"formation energy": -0.502, "cohesive energy": 3.26}, "volume_above_measured_percent": 0.6, "vCPU_hours": 0.037, "longest_run": "Our DFT code, r²SCAN+rVV10 relaxation (4 atoms, 392 k-points, 5 steps): 8 s on 4 vCPUs (Intel Xeon)"}, {"method": "r²SCAN-L", "program": "VASP 6.6.1", "notes": ["In our tests this functional took one or more elements, which it isn't run on, to energies that seem too low by over 0.1 eV per atom. A compound could do the same."], "values": {"formation energy": -0.522}, "volume_above_measured_percent": 3.5}, {"method": "SCAN", "program": "VASP 6.6.1", "values": {"formation energy": -0.408}, "volume_above_measured_percent": 1.8}, {"method": "r²SCAN+rVV10, corrected for spin–orbit coupling", "program": "our DFT code", "structure_from": "r²SCAN+rVV10", "spin_orbit_shift_from": {"formation energy": "r²SCAN+rVV10+SOC in our DFT code"}, "values": {"formation energy": -0.383}, "vCPU_hours": 0.02, "longest_run": "Our DFT code, r²SCAN+rVV10+SOC single point with band energies (4 atoms, 108 k-points, bands at 8 k-points): 6 s on 4 vCPUs (Intel Xeon)"}, {"method": "r²SCAN, corrected for spin–orbit coupling", "program": "our DFT code", "structure_from": "r²SCAN", "spin_orbit_shift_from": {"formation energy": "r²SCAN+SOC in our DFT code"}, "values": {"formation energy": -0.37}, "vCPU_hours": 0.037, "longest_run": "Our DFT code, r²SCAN+SOC single point with band energies (4 atoms, 108 k-points, with a search for the band edges over many further k-points): 7 s on 16 vCPUs (Intel Xeon)"}], "hybrid functionals": [{"method": "B3LYP", "program": "our DFT code", "values": {"formation energy": -0.448}, "volume_above_measured_percent": 9.2, "vCPU_hours": 0.21, "longest_run": "Our DFT code, B3LYP single point (4 atoms, 196 k-points): 15 s on 16 vCPUs (Intel Xeon)"}, {"method": "HSE06", "program": "our DFT code", "values": {"formation energy": -0.416}, "volume_above_measured_percent": 2.8, "vCPU_hours": 0.18, "longest_run": "Our DFT code, HSE06 relaxation (4 atoms, 81 k-points, 5 steps): 23 s on 16 vCPUs (Intel Xeon)"}, {"method": "HSE06", "program": "VASP 6.6.1", "values": {"formation energy": -0.411}, "volume_above_measured_percent": 2.6}, {"method": "HSE06+D3", "program": "our DFT code", "values": {"formation energy": -0.456}, "volume_above_measured_percent": -2.8, "vCPU_hours": 0.15, "longest_run": "Our DFT code, HSE06 single point with band energies (4 atoms, 196 k-points, bands at 1 k-point): 15 s on 16 vCPUs (Intel Xeon)"}, {"method": "HSEsol", "program": "our DFT code", "values": {"formation energy": -0.416}, "volume_above_measured_percent": -1.3, "vCPU_hours": 0.46, "longest_run": "Our DFT code, HSEsol relaxation (4 atoms, 81 k-points, 6 steps): 76 s on 16 vCPUs (Intel Xeon)"}, {"method": "PBE0", "program": "our DFT code", "values": {"formation energy": -0.426}, "volume_above_measured_percent": 2.8, "vCPU_hours": 0.21, "longest_run": "Our DFT code, PBE0 single point with band energies (4 atoms, 196 k-points, bands at 1 k-point): 18 s on 16 vCPUs (Intel Xeon)"}, {"method": "r²SCAN0", "program": "our DFT code", "values": {"formation energy": -0.462}, "volume_above_measured_percent": 2.1, "vCPU_hours": 0.17, "longest_run": "Our DFT code, r²SCAN0 single point with band energies (4 atoms, 196 k-points, bands at 1 k-point): 11 s on 16 vCPUs (AMD EPYC)"}, {"method": "r²SCANh", "program": "our DFT code", "values": {"formation energy": -0.481}, "volume_above_measured_percent": 2.5, "vCPU_hours": 0.22, "longest_run": "Our DFT code, r²SCANh single point with band energies (4 atoms, 196 k-points, bands at 1 k-point): 19 s on 16 vCPUs (Intel Xeon)"}, {"method": "HSE06, corrected for spin–orbit coupling", "program": "our DFT code", "structure_from": "HSE06", "spin_orbit_shift_from": {"formation energy": "r²SCAN+SOC in our DFT code"}, "values": {"formation energy": -0.293}, "vCPU_hours": 0.83, "longest_run": "Our DFT code, HSE06+SOC single point with band energies (4 atoms, 196 k-points, bands at 3 k-points): 1.9 min on 16 vCPUs (Intel Xeon)"}]}, "without_a_value": [{"methods": ["AM05 in VASP"], "why": "It ran, and gave no value of this that we count. Its report says: Elemental S couldn't be calculated in AM05, so there is no formation energy."}]}